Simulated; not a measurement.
{"formula": "Rb2AgVS4", "space_group": "Fddd", "property": "relaxed structure and ground state", "method": {"name": "PBE+D3", "program": "dft", "in_general": "The crystal is relaxed with density functional theory in a plane-wave PAW code, using PBE+D3, with spin. That is PBE, a GGA functional, with the D3(BJ) correction for dispersion forces. DFT starts from a learned potential's guess (PET-MAD or PET-OMat) where that lies near the starting structure, and from the starting structure too where the guess goes far. A few collinear magnetic orders are tried wherever a moment survives, and the relaxation keeps the starting symmetry unless such an order lowers it. All this is at 0 K, for perfectly ordered crystals, without zero-point energy, spin–orbit coupling or a Hubbard U."}, "structure": {"origin_choice": 2, "cell": {"a": 5.757, "b": 13.256, "c": 22.872}, "sites": [["Rb", "16g", 0.125, 0.125, 0.4445], ["Ag", "8a", 0.125, 0.125, 0.125], ["V", "8b", 0.125, 0.125, 0.625], ["S", "32h", 0.0805, 0.2767, 0.9312]], "relaxed_in": "PBE+D3", "starting_structure": "a measured one from the Crystallography Open Database", "before_relaxation": {"space_group": "Fddd", "origin_choice": 2, "cell": {"a": 5.82, "b": 13.359, "c": 23.184}, "sites": [["Rb", "16g", 0.125, 0.125, 0.4451], ["Ag", "8a", 0.125, 0.125, 0.125], ["V", "8b", 0.125, 0.125, 0.625], ["S", "32h", 0.0785, 0.2775, 0.9302]]}}, "values": {"volume_Å3_per_atom": 27.27, "density_g_per_cm3": 3.49, "formation_energy_eV_per_atom": -0.962, "band_gap_eV": 1.34, "least_direct_gap_eV": 1.47, "magnetic_order": "none"}, "measured": ["Measured at an unlisted temperature: a = 5.820 Å, b = 13.359 Å and c = 23.184 Å (Bensch and Dürichen, Chemische Berichte, 1996; COD 1509519). The relaxed volume is 3.2% smaller. In the measured cell, the relaxed fractional coordinates put every atom within 0.03 Å of its measured place."], "notes_on_the_results": {"notes": ["Relaxed Rb₂AgVS₄: space group Fddd, 16 atoms in the primitive cell, 27.27 Å³ per atom, 3.49 g/cm³", "Neighbours: Rb has 8 S at 3.32 to 3.74 Å. Ag has 4 S at 2.50 Å and 2 V at 2.88 Å [AgS₄ tetrahedron, angles 94 to 118°]. V has 4 S at 2.18 Å and 2 Ag at 2.88 Å [VS₄ tetrahedron, angles 107 to 114°]. S has 1 V at 2.18 Å, 1 Ag at 2.50 Å (V–S–Ag 76°) and 4 Rb at 3.32 to 3.74 Å. The shortest Rb–Ag distance is 3.95 Å and Rb–V 3.95 Å.", "Formation energy: −0.962 eV per atom, from bcc Rb (space group Im-3m), fcc Ag (space group Fm-3m), bcc V (space group Im-3m) and orthorhombic S₈ (space group Fddd).", "Magnetism: no moments survive from a start with parallel spins.", "Band gap (PBE+D3): 1.34 eV, indirect, from a point near k = (0.51, 0, 0.06) to Γ. The least direct gap is 1.47 eV, at a point near k = (0.49, 0, 0.01). Here k is in the reciprocal axes of the conventional cell."]}, "run_times": {"this_calculation": ["PBE+D3 single point, 2 runs (16 atoms): 13 s (20 k-points, spin-polarised) and 20 s (120 k-points) on 4 vCPUs (AMD EPYC).", "PBE+D3 relaxation (16 atoms, 20 k-points, 6 steps): 15 s on 4 vCPUs (AMD EPYC).", "PBE+D3 single point with band energies, 3 runs (16 atoms, 20 k-points): from 22 s (bands at 16 k-points) to 38 s (bands at 43 k-points) on 4 vCPUs (AMD EPYC), summing to 85 s.", "s-dftd3, D3 dispersion energies at several volumes (16 atoms): 1 s on 4 vCPUs (AMD EPYC).", "Together these used 8.9 vCPU-minutes."]}}